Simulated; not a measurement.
{"formula": "Ba4RhGa3", "space_group": "Pmm2", "property": "electric field gradients and quadrupole couplings", "method": {"name": "r²SCAN", "program": "dft", "known_error": "In our tests on 74 crystals, 83 quadrupole couplings of various elements lay typically 10% from the measured ones, and within 25% four times in five, though small ones can be far off."}, "notes": ["The gradients are for atoms at rest. Vzz is the tensor's principal value of largest size. A coupling is the size of eQVzz/h, for the isotope's tabulated quadrupole moment Q (Stone, IAEA, INDC(NDS)-0833, 2021). A site's number counts its element's sites in the structure's order."], "caution": "Some of these results are doubtful; see the notes after them.", "values": {"sites": {"Ba1": {"Vzz_1e21_V_per_m2": -3.21, "asymmetry": 0.38, "isotope": "137Ba", "quadrupole_coupling_size_MHz": 18.3, "highest_NQR_line_MHz": 9.39}, "Ba2": {"Vzz_1e21_V_per_m2": -8.89, "asymmetry": 0.16, "isotope": "137Ba", "quadrupole_coupling_size_MHz": 50.7, "highest_NQR_line_MHz": 25.5}, "Ba3": {"Vzz_1e21_V_per_m2": -3.77, "asymmetry": 0.76, "isotope": "137Ba", "quadrupole_coupling_size_MHz": 21.5, "highest_NQR_line_MHz": 11.7}, "Ba4": {"Vzz_1e21_V_per_m2": -7.42, "asymmetry": 0.8, "isotope": "137Ba", "quadrupole_coupling_size_MHz": 42.3, "highest_NQR_line_MHz": 23.3}, "Rh": {"Vzz_1e21_V_per_m2": 5.67, "asymmetry": 0.12}, "Ga1": {"Vzz_1e21_V_per_m2": -3.01, "asymmetry": 0.94, "Vzz_axis": "along a", "isotope": "69Ga", "quadrupole_coupling_size_MHz": 12.4, "highest_NQR_line_MHz": 7.09}, "Ga2": {"Vzz_1e21_V_per_m2": 7.62, "asymmetry": 0.89, "Vzz_axis": "along b", "isotope": "69Ga", "quadrupole_coupling_size_MHz": 31.5, "highest_NQR_line_MHz": 17.7}, "Ga3": {"Vzz_1e21_V_per_m2": -2.99, "asymmetry": 0.36, "Vzz_axis": "along a", "isotope": "69Ga", "quadrupole_coupling_size_MHz": 12.4, "highest_NQR_line_MHz": 6.31}}}, "structure": {"cell": {"a": 4.502, "b": 5.002, "c": 11.992}, "sites": [["Ba", "1a", 0, 0, 0], ["Ba", "1b", 0, 0.5, 0.4791], ["Ba", "1c", 0.5, 0, 0.7061], ["Ba", "1d", 0.5, 0.5, 0.2038], ["Rh", "1a", 0, 0, 0.307], ["Ga", "1b", 0, 0.5, 0.7978], ["Ga", "1c", 0.5, 0, 0.3939], ["Ga", "1d", 0.5, 0.5, 0.9061]], "relaxed_in": "r²SCAN", "starting_structure": "a calculated one from the Alexandria database"}, "ground_state": {"method": "r²SCAN", "program": "dft", "energy_above_hull_meV_per_atom": 59, "magnetic_order": "none"}, "notes_on_the_results": {"notes": ["By Löwdin's projections, Ga1's p orbital along the axis of Vzz holds 0.74 electrons, and the two across it 0.76 each on average; Ga2's p orbital along the axis of Vzz holds 0.65 electrons, and the two across it 0.77 each on average; Ga3's p orbital along the axis of Vzz holds 0.74 electrons, and the two across it 0.76 each on average. These counts move charge from anions to cations, so they compare only between sites with like neighbours, and to about 0.03 electron. In our tests an imbalance of under 0.2 electron followed the gradient poorly.", "At Ba1, Ba2, Ba3, Ba4 and Rh, a coarser mesh of k-points may change the gradient by up to a quarter, or by 0.04 × 10²¹ V/m² where it is small.", "Where the asymmetry is near 1, Vzz's sign and axis say little."]}, "run_times": {"this_property": ["r²SCAN single point with electric field gradients, 2 runs (8 atoms): 24 s (704 k-points) and 39 s (1,430 k-points) on 16 vCPUs (AMD EPYC).", "r²SCAN single point (8 atoms, 336 k-points): 51 s on 4 vCPUs (AMD EPYC).", "Together these used 20 vCPU-minutes."]}}